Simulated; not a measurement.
{"formula": "La3BiO4Se3", "space_group": "Amm2", "property": "electronic permittivity and Born charges", "method": {"name": "HSE06 perturbation theory, with the ions held, on the structure from r²SCAN", "program": "dft", "known_error": "In our tests of HSE06 on 19 crystals without moments, the electronic permittivity was typically 2% from the measured one, and at worst 35% too low."}, "notes": ["The indices and the reflectance, at normal incidence, hold well below the gap and above the vibrations, and the polarisability is by Clausius and Mossotti's relation. A single permittivity is a mean over directions, and the single index and the reflectance follow from the mean electronic permittivity. The principal indices are listed lowest first, and the birefringence is their spread.", "Tensors have x along a and y in the plane of a and b, and a Born tensor is that of the atom at its site's listed position, with a row for each direction of the field. An element's sites are numbered in the structure's order.", "The structure's stability wasn't tested in HSE06.", "The values leave out spin–orbit coupling.", "The remaining notes are on the crystal's structure and ground state.", "Without spin–orbit coupling, the gap in r²SCAN of a compound of Pb, Bi or Po can be far wider than the real one, as it is in PbTe and Bi₂Te₃.", "With spin–orbit coupling a gap in r²SCAN is usually too narrow, so it needn't be nearer the real one than the gap without."], "caution": "Some of these results are doubtful; see the notes after them.", "structure": {"cell": {"a": 8.495, "b": 4.069, "c": 13.265}, "sites": [["La", "2a", 0, 0, 0], ["La", "4c", 0.2378, 0, 0.3121], ["Bi", "2b", 0.5, 0, 0.9776], ["O", "2a", 0, 0, 0.4127], ["O", "2b", 0.5, 0, 0.3862], ["O", "4c", 0.2494, 0, 0.9084], ["Se", "2a", 0, 0, 0.6892], ["Se", "4c", 0.3534, 0, 0.6407]], "relaxed_in": "r²SCAN", "starting_structure": "a calculated one, made by putting other elements into a structure from the Materials Project or the Crystallography Open Database and relaxing it with the learned potential PET-OMat"}, "values": {"electronic_permittivity": 7.17, "refractive_index": 2.68, "principal_refractive_indices": [2.325, 2.447, 3.183], "birefringence": 0.858, "reflectance_below_the_gap": 0.208, "electronic_polarisability_Å3_per_formula_unit": 36.8, "electronic_permittivity_tensor": [[10.1, 0, 0], [0, 5.99, 0], [0, 0, 5.41]], "born_charges_e": [{"site": "La1", "mean": 4.51, "tensor": [[4.75, 0, 0], [0, 4.7, 0], [0, 0, 4.08]]}, {"site": "La2", "mean": 4.33, "tensor": [[4.17, 0, 0.16], [0, 4.49, 0], [0.4, 0, 4.32]]}, {"site": "Bi", "mean": 4.8, "tensor": [[4.08, 0, 0], [0, 6.03, 0], [0, 0, 4.29]]}, {"site": "O1", "mean": -3.05, "tensor": [[-2.92, 0, 0], [0, -3.3, 0], [0, 0, -2.92]]}, {"site": "O2", "mean": -3.14, "tensor": [[-2.8, 0, 0], [0, -3.89, 0], [0, 0, -2.74]]}, {"site": "O3", "mean": -3.04, "tensor": [[-3.37, 0, -0.51], [0, -2.95, 0], [-0.71, 0, -2.79]]}, {"site": "Se1", "mean": -3.32, "tensor": [[-5.39, 0, 0], [0, -2.47, 0], [0, 0, -2.11]]}, {"site": "Se2", "mean": -1.19, "tensor": [[0.34, 0, -0.56], [0, -2.07, 0], [-0.1, 0, -1.84]]}]}, "ground_state": {"method": "r²SCAN", "program": "dft", "energy_above_hull_meV_per_atom": 25, "magnetic_order": "none"}, "notes_on_the_results": {"notes": ["Those differ slightly, which adds to the error of any difference between the runs, and can by itself fail a check.", "The field's first k-mesh was too coarse, so HSE06's response is from a finer one.", "The remaining notes are on the crystal's structure and ground state.", "In a separate calculation of its elastic constants at 0 K, a strain lowered the structure's energy, so it came out mechanically unstable. These values are for it undistorted."]}, "run_times": {"this_property": ["HSE06 single point (11 atoms, 24 k-points): 16 s on 16 vCPUs (AMD EPYC).", "HSE06 DFPT permittivity and Born charges with their ground state (11 atoms, 24 k-points): 12 min on 16 vCPUs (AMD EPYC).", "r²SCAN DFPT permittivity and Born charges with their ground state (11 atoms, 24 k-points): 2.7 min on 4 vCPUs (AMD EPYC).", "r²SCAN DFPT permittivity and Born charges with their ground state (11 atoms, 80 k-points, 300-point k-mesh for the density and further k-points of its own for the field's response): 1.7 min on 16 vCPUs (AMD EPYC).", "HSE06 DFPT permittivity and Born charges with their ground state (11 atoms, 96 k-points, further k-points of its own for the field's response): 14 min on 32 vCPUs (AMD EPYC).", "Together these used 12 vCPU-hours."]}}